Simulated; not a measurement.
{"formula": "NaAg2PO4", "space_group": "I-42m", "property": "effective masses", "method": {"name": "r²SCAN without spin–orbit coupling or phonons, as the bare bands' conductivity masses, averaged over each edge's carriers at 300 K", "program": "The DFT code and BoltzTraP2 26.3.1"}, "notes": ["A carrier's mass is the harmonic mean over directions.", "The distance to the next band is the least at one k-point, among the states within 0.1 eV of the edge.", "Coordinates of k are in the reciprocal axes of the conventional cell.", "The remaining notes are on the crystal's structure and ground state.", "r²SCAN puts Cu's and Ag's filled d levels too high, so such a compound's gap is typically 0.8 to 1.5 eV too narrow, and can close."], "caution": "Some of these results are doubtful; see the notes after them.", "structure": {"cell": {"a": 5.986, "c": 5.937}, "sites": [["Na", "2a", 0, 0, 0], ["Ag", "4d", 0, 0.5, 0.25], ["P", "2b", 0, 0, 0.5], ["O", "8i", 0.1489, 0.1489, 0.3475]], "relaxed_in": "r²SCAN", "starting_structure": "a calculated one from the Open Quantum Materials Database"}, "values": {"electron_mass_mₑ": 0.44, "electron_masses_by_direction_mₑ": {"in the ab plane": 0.39, "along c": 0.56}, "electron_density_of_states_mass_mₑ": 0.44, "effective_density_of_conduction_states_at_300_K_per_cm3": 7.2e+18, "conduction_bottom_at": "Γ", "distance_to_the_next_conduction_band_eV": 4.23, "hole_mass_mₑ": 1.0, "hole_masses_by_direction_mₑ": {"in the ab plane": 0.78, "along c": 2.5}, "hole_density_of_states_mass_mₑ": 1.1, "effective_density_of_valence_states_at_300_K_per_cm3": 3e+19, "valence_top_at": "zone-boundary point k = (1, 0, 0)", "distance_to_the_next_valence_band_eV": 1.45}, "ground_state": {"method": "r²SCAN", "program": "dft", "energy_above_hull_meV_per_atom": 32, "magnetic_order": "none"}, "notes_on_the_results": {"notes": ["The gap of these bands, 0.76 eV, is well under HSE06's with spin–orbit coupling, 1.88, so their edges may be other states than the real ones, or have other shapes."], "on_the_method": {"known_error": "These bands' gap is far from HSE06's, which our tests don't cover, and a light band's mass can then be off by a factor of two or more."}}, "run_times": {"this_property": ["r²SCAN single point with band energies, 5 runs (8 atoms, 6×6×6 k-mesh): from 11 s (bands at 1 k-point) to 29 s (bands at 141 k-points) on 4 vCPUs (Intel Xeon), summing to 91 s.", "r²SCAN single point with band energies, 2 runs (8 atoms, 6×6×6 k-mesh, bands at 320 k-points): 9 to 13 s each on 16 vCPUs (Intel Xeon).", "BoltzTraP2, band interpolation and Boltzmann transport (8 atoms, 2 bands, 308 irreducible k-points): 15 s on 4 vCPUs (Intel Xeon).", "Together these used 13 vCPU-minutes."]}}